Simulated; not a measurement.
{"material": "amorphous Si₃₀Zr₁₁Te₅₉ oxide", "family": "optical oxide films and glasses", "design": {"base": "Te", "second": "Si", "second_percent": 30, "third": "Zr", "third_percent": 11, "fourth": null, "fourth_percent": 0}, "nominal_atomic_percent": {"O": 66.67, "Si": 10.0, "Te": 19.67, "Zr": 3.67}, "method": "One cell of this glass, which learned potentials quenched from the melt and DFT then relaxed. One cell's values scatter about the glass's. Springs kept the hot anions from pairing. So fast a quench leaves more disorder than a real glass has, and the composition may really crystallise or unmix. VASP then calculated the cells in r²SCAN+rVV10 at one k-point, without spin. A cell counts as relaxed if no force is over 0.15 eV/Å. A learned potential proposes how the ions follow a strain or a field, and directions in which it slides are pinned. That can leave one cell's modulus a fifth too high. The moduli are Voigt's averages, an upper bound. Neighbours are counted within 1.32 times the cation's usual distance to its three nearest anions, and their means are over the cations. The mean bond length averages each kind of bond's median. The formation energy is from the elements' crystals and molecules, whose runs had their own cutoff and k-meshes, with no correction. The electrons' responses are plain r²SCAN's. The spectrum is of independent electrons on a finer mesh, with the empty bands raised by HSE06's shift. Tauc's line is fitted where α is 30,000 to 200,000 per cm, and no gap is given where it ends well below the cells' lowest transitions. The index is at 633 nm, from ε∞ in a finite field, with that spectrum's dispersion.", "check_against_measurements": {"summary": "Against measurements on dense films and bulk glasses of oxides and oxynitrides, this method's mean error, and its root-mean-square error in a change, were: density 1% low and 5% (45 cases); Young's modulus 18% low and 21% (29 cases); index 1% high and 3% (34 cases); dielectric constant κ 3% low and 37% (76 cases); Tauc gap 13% low and 23% (31 cases, and 1 with no value). Over amorphous materials of all sorts, they were 1% high and 2% for 50 bond lengths, and 1% high and 13% for 53 coordination numbers. No formation energy or thermal conductivity was compared.", "properties": {"density": {"bar": "met", "least_change_taken_as_resolved": "12%"}, "Young's modulus": {"bar": "missed, with an error in a change of 21% (23% among films), against a bar of 11% and 64% for predicting no change", "least_change_taken_as_resolved": "26%"}, "refractive index": {"bar": "missed, with an error in a change of 4.1% among films, against a bar of 3.5% and 19% for predicting no change", "least_change_taken_as_resolved": "7%"}, "dielectric constant κ": {"bar": "missed, with an error in a change of 37% (45% among films), against a bar of 15% and 90% for predicting no change", "least_change_taken_as_resolved": "57%"}, "Tauc gap": {"bar": "missed, with an error in a change of 23%, against a bar of 9% and 39% for predicting no change", "least_change_taken_as_resolved": "26%"}, "mean bond length": {"bar": "missed, with an error in a change of 2.7% among films, against a bar of 2% and 22% for predicting no change", "least_change_taken_as_resolved": "4%"}, "mean coordination number": {"bar": "missed, with an error in a change of 13% (15% among films), against a bar of 10% and 69% for predicting no change", "least_change_taken_as_resolved": "17%"}}}, "atoms_in_the_cell": {"O": 68, "Si": 10, "Te": 20, "Zr": 4}, "density_g_per_cm3": 4.692, "youngs_modulus_gpa": 56.66, "mean_coordination": 4.235, "mean_bond_length_angstrom": 1.883, "formation_energy_ev_per_atom": -1.925, "bulk_modulus_gpa": 41.949, "shear_modulus_gpa": 22.222, "failures": [], "structure_from_the_learned_potential": {"cubic_cell_side_angstrom": 11.434, "positions_angstrom": {"O": [[2.339, 5.7, 5.491], [9.255, 10.739, 4.709], [5.22, 4.783, 9.613], [0.752, 4.045, 6.857], [5.425, 2.862, 7.405], [6.995, 1.584, 0.337], [6.796, 8.78, 0.943], [3.278, 3.333, 6.238], [3.837, 10.898, 8.719], [9.041, 5.667, 1.771], [5.379, 8.971, 7.401], [6.816, 0.681, 5.124], [1.727, 10.002, 6.208], [11.007, 5.119, 11.119], [1.97, 8.896, 8.917], [2.103, 9.282, 0.676], [9.516, 0.332, 1.45], [4.972, 3.44, 0.985], [3.137, 5.06, 1.964], [3.008, 7.717, 2.436], [5.512, 2.03, 3.249], [3.864, 10.035, 3.226], [3.686, 7.97, 4.925], [4.651, 10.871, 5.836], [10.195, 7.687, 0.506], [4.902, 5.888, 6.192], [4.538, 1.873, 9.716], [10.535, 8.975, 6.255], [9.204, 6.946, 7.042], [10.102, 6.883, 4.494], [7.981, 4.132, 4.029], [11.021, 7.624, 9.497], [4.399, 7.811, 0.242], [6.637, 7.0, 10.416], [8.303, 8.301, 3.027], [0.819, 3.292, 1.842], [0.33, 1.322, 3.437], [1.598, 0.566, 0.981], [8.383, 11.211, 10.292], [7.582, 4.312, 11.235], [1.589, 3.473, 4.37], [9.219, 4.334, 6.284], [5.682, 9.341, 10.02], [10.579, 3.781, 3.926], [0.286, 1.856, 8.552], [7.468, 5.278, 8.089], [3.813, 11.044, 11.39], [9.146, 2.007, 5.121], [7.348, 2.457, 9.302], [9.157, 1.25, 7.853], [8.117, 9.646, 7.783], [3.132, 7.453, 7.29], [0.55, 5.955, 2.19], [2.678, 3.414, 8.865], [11.284, 0.525, 6.354], [6.62, 10.456, 3.067], [6.452, 0.294, 7.794], [11.214, 10.311, 11.24], [5.298, 4.921, 3.556], [1.992, 6.766, 0.108], [5.603, 8.045, 3.154], [1.623, 5.799, 8.869], [10.066, 5.094, 8.638], [3.099, 1.05, 3.417], [10.925, 9.181, 2.484], [8.94, 2.839, 1.706], [10.733, 10.799, 8.599], [7.249, 6.515, 5.13]], "Si": [[5.857, 8.255, 11.178], [1.978, 4.138, 5.768], [6.872, 8.897, 2.585], [9.276, 3.596, 4.831], [4.05, 8.447, 3.413], [9.014, 5.41, 7.474], [3.535, 6.694, 5.916], [10.699, 0.841, 7.846], [0.443, 2.989, 3.349], [2.893, 7.844, 0.832]], "Te": [[5.917, 6.247, 8.762], [9.869, 9.759, 1.03], [0.802, 3.899, 8.793], [11.425, 10.347, 5.354], [5.163, 11.266, 10.068], [7.728, 4.336, 1.712], [7.358, 2.041, 7.501], [9.213, 9.858, 9.288], [8.861, 1.568, 0.094], [6.49, 10.224, 6.526], [8.814, 7.895, 5.381], [1.667, 0.03, 2.823], [1.817, 10.717, 10.934], [6.324, 4.873, 5.191], [9.855, 6.373, 10.45], [8.321, 0.702, 3.918], [3.716, 2.161, 7.799], [4.166, 3.467, 2.699], [0.999, 7.434, 8.143], [1.546, 4.957, 0.86]], "Zr": [[10.366, 6.991, 2.474], [5.937, 3.135, 10.676], [5.028, 0.197, 3.888], [3.366, 9.555, 7.29]]}}, "structure_relaxed_by_dft": {"cubic_cell_side_angstrom": 11.49, "positions_angstrom": {"O": [[2.272, 5.756, 5.493], [9.336, 10.819, 4.69], [5.262, 4.767, 9.622], [0.679, 4.094, 6.964], [5.441, 2.814, 7.388], [7.13, 1.638, 0.336], [6.768, 8.752, 0.938], [3.291, 3.649, 6.617], [3.861, 10.942, 8.772], [9.077, 5.696, 1.815], [5.372, 9.013, 7.427], [6.88, 0.643, 5.136], [1.702, 10.03, 6.292], [10.993, 5.183, 11.226], [2.037, 8.868, 8.977], [2.102, 9.302, 0.638], [9.58, 0.334, 1.468], [5.074, 3.43, 0.983], [3.224, 5.088, 1.874], [3.102, 7.757, 2.371], [5.562, 2.064, 3.295], [3.884, 10.106, 3.195], [3.605, 8.036, 4.88], [4.693, 10.894, 5.812], [10.242, 7.743, 0.525], [4.913, 5.978, 6.025], [4.579, 1.941, 9.718], [10.575, 9.033, 6.266], [9.245, 6.99, 7.037], [10.166, 6.952, 4.505], [8.083, 4.147, 4.031], [11.134, 7.638, 9.583], [4.378, 7.858, 0.086], [6.621, 7.051, 10.369], [8.348, 8.373, 2.995], [1.027, 3.345, 2.047], [0.392, 1.315, 3.491], [1.636, 0.551, 1.006], [8.429, 11.248, 10.374], [7.637, 4.37, 11.284], [1.67, 3.338, 4.628], [9.227, 4.359, 6.335], [5.772, 9.454, 10.064], [10.723, 3.784, 4.051], [11.463, 1.956, 8.597], [7.476, 5.372, 8.108], [3.811, 11.079, 11.423], [9.207, 2.021, 5.151], [7.396, 2.464, 9.283], [9.034, 1.025, 7.759], [8.1, 9.69, 7.849], [3.146, 7.473, 7.276], [0.582, 5.986, 2.234], [2.488, 3.2, 9.084], [11.336, 0.497, 6.423], [6.649, 10.52, 3.019], [6.403, 0.283, 7.798], [11.284, 10.371, 11.348], [5.394, 4.953, 3.473], [1.989, 6.762, 0.122], [5.639, 8.123, 3.219], [1.655, 5.784, 8.903], [10.076, 5.173, 8.693], [3.139, 1.059, 3.408], [10.977, 9.21, 2.5], [9.127, 2.896, 1.624], [10.723, 10.842, 8.661], [7.324, 6.55, 5.089]], "Si": [[5.867, 8.3, 11.173], [1.956, 4.216, 5.938], [6.901, 8.945, 2.575], [9.355, 3.619, 4.88], [4.073, 8.515, 3.397], [9.033, 5.46, 7.509], [3.504, 6.748, 5.865], [10.615, 0.81, 7.863], [0.551, 2.981, 3.513], [2.912, 7.87, 0.774]], "Te": [[5.893, 6.253, 8.767], [9.925, 9.779, 1.054], [0.705, 3.889, 8.891], [0.011, 10.4, 5.396], [5.156, 11.321, 10.12], [7.841, 4.31, 1.702], [7.327, 2.01, 7.489], [9.203, 9.895, 9.338], [8.989, 1.539, 0.098], [6.485, 10.261, 6.549], [8.896, 7.966, 5.407], [1.709, 0.028, 2.854], [1.791, 10.767, 11.018], [6.37, 4.946, 5.14], [9.899, 6.437, 10.498], [8.384, 0.732, 3.95], [3.711, 2.21, 7.899], [4.248, 3.508, 2.672], [1.025, 7.422, 8.22], [1.561, 4.981, 0.917]], "Zr": [[10.427, 7.014, 2.485], [6.047, 3.153, 10.71], [5.079, 0.2, 3.878], [3.361, 9.579, 7.354]]}}, "run_times": ["melt and quench on the learned potential PET-MAD-S 1.6 (with VASP's single points, to correct its pressure), 6 runs (99 to 102 atoms): 6,753 to 12,960 s each on 4 vCPUs (AMD EPYC).", "r²SCAN+rVV10 relaxation in VASP, 6 runs (99 to 102 atoms): 367 to 1,120 s each on 16 vCPUs (AMD EPYC, Intel Xeon).", "r²SCAN response to a field in VASP, 4 runs (99 to 102 atoms): 784 to 1,377 s each on 16 vCPUs (AMD EPYC, Intel Xeon).", "r²SCAN+rVV10 force constants in VASP, 4 runs (99 to 102 atoms): 440 to 617 s each on 16 vCPUs (AMD EPYC, Intel Xeon).", "r²SCAN+rVV10 elastic constants in VASP, 5 runs (99 to 102 atoms): 625 to 953 s each on 16 vCPUs (AMD EPYC, Intel Xeon).", "HSE06 levels in VASP, 4 runs (99 to 102 atoms): 185 to 220 s each on 16 vCPUs (AMD EPYC, Intel Xeon).", "r²SCAN optical spectrum in VASP, 4 runs (99 to 102 atoms): 656 to 799 s each on 16 vCPUs (AMD EPYC, Intel Xeon).", "r²SCAN response to a field in VASP (again, by damped steps, as the Born charges had missed their sum rule) (102 atoms): 3,113 s on 16 vCPUs (AMD EPYC).", "r²SCAN+rVV10 elastic constants in VASP, with no result: 1,419 s on 16 vCPUs (AMD EPYC)."]}